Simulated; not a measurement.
{"formula": "Na2CeMgS4", "space_group": "P2/m", "property": "band gap", "method": {"name": "HSE06, without phonons or spin–orbit coupling, but for the values that name the coupling", "program": "dft", "known_error": "In our three tests on gaps that end in an empty f level, HSE06 without spin–orbit coupling lay 0 to 1.1 eV above the measured optical gap."}, "notes": ["The change that spin–orbit coupling makes to the gap is from HSE06 made self-consistent with it.", "Coordinates of k are in the reciprocal axes of the conventional cell.", "The remaining notes are on the crystal's structure and ground state.", "r²SCAN leaves the 4f electron of trivalent Ce at the Fermi level, which can make an insulator a metal. A partly filled 4f shell has several states in r²SCAN, and a calculation can end in one that is up to 0.1 eV per atom above the lowest."], "caution": "The crystal's structure or ground state is in some doubt; see the notes after the results.", "values": {"band_gap_eV": 2.29, "gap_type": "indirect", "valence_top_at": "zone-boundary point k = (0, 0.5, 0)", "conduction_bottom_at": "zone-boundary point k = (0.5, 0.5, 0)", "least_direct_gap_eV": 2.32, "least_direct_gap_at": "zone-boundary point k = (0, 0.5, 0)", "band_gap_with_spin_orbit_eV": 2.19, "gap_type_with_spin_orbit": "direct", "conduction_bottom_with_spin_orbit_at": "zone-boundary point k = (0, 0.5, 0)", "least_direct_gap_with_spin_orbit_eV": 2.19}, "structure": {"cell": {"a": 6.656, "b": 3.979, "c": 6.967, "beta": 108.8}, "sites": [["Na", "1a", 0, 0, 0], ["Na", "1e", 0.5, 0.5, 0], ["Ce", "1f", 0, 0.5, 0.5], ["Mg", "1g", 0.5, 0, 0.5], ["S", "2m", 0.2481, 0, 0.7288], ["S", "2n", 0.2648, 0.5, 0.2809]], "relaxed_in": "r²SCAN", "starting_structure": "a calculated one from the Alexandria database"}, "ground_state": {"method": "r²SCAN", "program": "dft", "energy_above_hull_meV_per_atom": 25, "band_gap_eV": 1.36, "magnetic_order": "none"}, "notes_on_the_results": {"notes": ["The remaining notes are on the crystal's structure and ground state.", "Its Ce comes out tetravalent, with no moment, which is doubtful in a compound without N, O, F or Cl: in our tests Ce was trivalent in all 30 such compounds that had a gap and a measured structure, though most of their formulas ask for that. So the real crystal, if it exists, may have moments on Ce, and then a narrower gap or none, whatever the method's usual error."]}, "run_times": {"this_property": ["HSE06 single point with band energies, 2 runs (8 atoms): 96 s (54 k-points, bands at 10 k-points) and 2.5 min (96 k-points, bands at 8 k-points) on 16 vCPUs (Intel Xeon).", "r²SCAN+SOC single point with band energies (8 atoms, 36 k-points, with a search for the band edges over many further k-points): 10 s on 16 vCPUs (Intel Xeon).", "HSE06+SOC single point with band energies (8 atoms, 54 k-points, bands at 3 k-points): 6.5 min on 16 vCPUs (Intel Xeon).", "Together these used 2.9 vCPU-hours."]}}